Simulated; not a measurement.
{"formula": "V2AlC", "space_group": "P6_3/mmc", "property": "electric field gradients and quadrupole couplings", "method": {"name": "r²SCAN", "program": "dft", "known_error": "In our tests on 74 crystals, 83 quadrupole couplings of various elements lay typically 10% from the measured ones, and within 25% four times in five, though small ones can be far off."}, "notes": ["The gradients are for atoms at rest. Vzz is the tensor's principal value of largest size. A coupling is the size of eQVzz/h, for the isotope's tabulated quadrupole moment Q (Stone, IAEA, INDC(NDS)-0833, 2021)."], "caution": "Some of these results are doubtful; see the notes after them.", "values": {"sites": {"V": {"Vzz_1e21_V_per_m2": 1.67, "asymmetry": 0.0, "isotope": "51V", "quadrupole_coupling_size_MHz": 2.09, "highest_NQR_line_MHz": 0.449}, "Al": {"Vzz_1e21_V_per_m2": -3.43, "asymmetry": 0.0, "Vzz_axis": "along c", "isotope": "27Al", "quadrupole_coupling_size_MHz": 12.2, "highest_NQR_line_MHz": 3.65}, "C": {"Vzz_1e21_V_per_m2": 0.14, "asymmetry": 0.0}}}, "structure": {"cell": {"a": 2.885, "c": 13.117}, "sites": [["V", "4f", "1/3", "2/3", 0.5856], ["Al", "2c", "1/3", "2/3", 0.25], ["C", "2a", 0, 0, 0]], "relaxed_in": "r²SCAN", "starting_structure": "a calculated one from the Materials Project"}, "ground_state": {"method": "r²SCAN", "program": "dft", "energy_above_hull_meV_per_atom": 0, "magnetic_order": "none"}, "notes_on_the_results": {"notes": ["By Löwdin's projections, Al's p orbital along the axis of Vzz holds 1.00 electrons, and the two across it 0.71 each on average. These counts move charge from anions to cations, so they compare only between sites with like neighbours, and to about 0.03 electron. They can explain a change of tens of percent in a gradient, but no smaller one.", "At V and C, a coarser mesh of k-points may change the gradient by up to a quarter, or by 0.04 × 10²¹ V/m² where it is small."]}, "run_times": {"this_property": ["r²SCAN single point with electric field gradients (8 atoms, 5,488 k-points): 5 s on 16 vCPUs (AMD EPYC).", "r²SCAN single point with electric field gradients (8 atoms, 2,420 k-points): 20 s on 4 vCPUs (Intel Xeon).", "r²SCAN single point (8 atoms, 1,156 k-points): 12 s on 4 vCPUs (AMD EPYC).", "Together these used 3.5 vCPU-minutes."]}}